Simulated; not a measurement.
{"formula": "Cs3Hg2F7", "space_group": "I4/mmm", "property": "band gap", "method": {"name": "HSE06, without phonons or spin–orbit coupling, but for the values that name the coupling", "program": "dft", "known_error": "In our tests on 150 semiconductors to which it gave 1 to 4 eV, HSE06 missed the measured gap by 0.3 eV on average, and was up to about 1 eV too narrow in ionic ones."}, "notes": ["HSE06's band edges were sought on its k-mesh, at points where the ground state's bands lie at or near their edges, and where its own levels pointed to a narrower gap. So a place that symmetry doesn't fix is usually taken from those bands, and is only rough.", "The change that spin–orbit coupling makes to the gap is from HSE06 made self-consistent with it.", "In our tests on 16 gaps under 4 eV, HSE06 with the coupling was 0.2 eV narrower than measured on average, and it can be 1 eV narrower in an ionic crystal.", "Coordinates of k are in the reciprocal axes of the conventional cell."], "values": {"band_gap_eV": 3.09, "gap_type": "indirect", "valence_top_at": "zone-boundary point k = (0.5, 0.5, 0)", "conduction_bottom_at": "Γ", "least_direct_gap_eV": 4.74, "least_direct_gap_at": "near k = (0.18, 0, 0)", "band_gap_with_spin_orbit_eV": 2.98, "least_direct_gap_with_spin_orbit_eV": 4.62}, "structure": {"cell": {"a": 4.619, "c": 23.625}, "sites": [["Cs", "2a", 0, 0, 0], ["Cs", "4e", 0, 0, 0.1835], ["Hg", "4e", 0, 0, 0.4032], ["F", "2b", 0, 0, 0.5], ["F", "4e", 0, 0, 0.3079], ["F", "8g", 0, 0.5, 0.0949]], "relaxed_in": "r²SCAN", "starting_structure": "a calculated one, made by putting other elements into a structure from the Materials Project or the Crystallography Open Database and relaxing it with the learned potential PET-OMat"}, "ground_state": {"method": "r²SCAN", "program": "dft", "energy_above_hull_meV_per_atom": 0, "band_gap_eV": 1.89, "band_gap_with_spin_orbit_eV": 1.78, "magnetic_order": "none"}, "run_times": {"this_property": ["HSE06 single point with band energies, 2 runs (12 atoms): 11 s (25 k-points, bands at 3 k-points) and 16 s (49 k-points, bands at 6 k-points) on 16 vCPUs (AMD EPYC).", "HSE06+SOC single point with band energies (12 atoms, 25 k-points, bands at 3 k-points): 50 s on 16 vCPUs (AMD EPYC).", "Together these used 21 vCPU-minutes."]}}